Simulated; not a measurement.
{"formula": "MgSc2I6", "space_group": "C2/m", "property": "magnetic ground state among collinear orders", "method": {"name": "r²SCAN+rVV10", "program": "dft", "known_error": "On insulators without a U in our tests, it told rightly whether a magnet has a net moment or is an antiferromagnet in 124 of 135, missed measured ordered moments by 0.4 μB on average, and gave an order to 9 of 22 that really have none. Its competing phases and elements may have used any of our builds. Put on one zero, their energies agreed within 0.13 meV per atom in nine of ten, but about one magnetic run in fifty ended in another state."}, "notes": ["The moments are spins alone, and a site's is that within a sphere whose radius is about 0.4 of its atom's shortest bond.", "The values with spin–orbit coupling rest on a further run, with no atom moved and the spins started along c. All the others leave it out.", "Without a U, the gap in r²SCAN+rVV10 of a compound with moments on an open d shell can be several times too narrow."], "caution": "Some of these results are doubtful; see the notes after them.", "structure": {"cell": {"a": 15.735, "b": 4.062, "c": 10.043, "beta": 108.92}, "sites": [["Mg", "2a", 0, 0, 0], ["Sc", "4i", 0.315, 0, 0.6362], ["I", "4i", 0.0381, 0, 0.3053], ["I", "4i", 0.3174, 0, 0.3482], ["I", "4i", 0.3631, 0, 0.9612]], "relaxed_in": "r²SCAN+rVV10", "starting_structure": "a calculated one from the Alexandria database"}, "values": {"magnetic_order": "antiferromagnetic", "kind_of_order_is_decided_in_this_method": false, "net_moment_μB_per_formula_unit": 0.0, "site_moments_μB": {"Sc": [0.62, -0.62]}, "with_spin_orbit": {"sizes_of_spin_moments_μB": {"Sc": 0.62}}, "without_it_on_the_same_k_points": {"sizes_of_spin_moments_μB": {"Sc": 0.62}}, "list_of_orders": [{"order": "the ground state's order (spins opposed in none of the Sc–Sc pairs at 3.49 Å, none at 7.19 Å and all at 7.73 Å)", "energy_meV_per_magnetic_atom": -1.3}, {"order": "spins opposed in none of the Sc–Sc pairs at 3.49 Å, all at 7.19 Å and all at 7.73 Å", "energy_meV_per_magnetic_atom": -1.1}, {"order": "parallel spins", "energy_meV_per_magnetic_atom": 0}, {"order": "spins opposed in none of the Sc–Sc pairs at 3.49 Å, all at 7.19 Å and none at 7.73 Å", "energy_meV_per_magnetic_atom": 0.7}]}, "ground_state": {"method": "r²SCAN+rVV10", "program": "dft", "energy_above_hull_meV_per_atom": 1}, "notes_on_the_results": {"notes": ["By their coarse meshes of k-points, the list's energies can be several meV off.", "The magnetic order is undecided, since the lowest states are too close to rank with confidence. One of them has a net moment of 2.0 μB per formula unit, and the values are for another. Spins are parallel out to 7.19 Å, and opposed in all of the Sc–Sc pairs at 7.73 Å and in none at 8.12 Å. The spins form (001) layers 2.6 to 6.9 Å apart, two up and two down.", "This is the lowest state found from 20 collinear starts. The list's distances and energies, per Sc, are from rougher runs with fewer k-points, on the structure relaxed from parallel spins. With the full k-points, and relaxed only where that promised a gain, this state lies 0.8 meV per Sc below parallel spins. Relaxing this order promised next to no gain, so its structure is the one to which the parallel start relaxed. The list leaves out further states, from +24 up.", "The ground state's band edges weren't searched for again with spin–orbit coupling, so its gap with that may be too wide."]}}